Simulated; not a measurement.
{"formula": "La2RhSi3", "space_group": "Fmmm", "property": "Bader charges", "method": {"name": "r²SCAN, with Bader's analysis of the density", "program": "our DFT code", "known_error": "In our tests on over 100 crystals, our DFT code's and VASP's mean charges of an element differed by 0.01 e in the median, and by about 0.3 e at most, in perchlorates, where our DFT code's match a calculation with all the electrons."}, "notes": ["Sites are numbered by element in the order of the structure's list, and are given only where an element's atoms differ by 0.05 e or more.", "A Bader charge is not an oxidation state: in a salt it's usually smaller, and in an alloy it also counts how the atoms share the space.", "Our own script averages the atoms' charges, and gives any maximum of the density on a bond between two like atoms of a non-metal or metalloid to those atoms.", "Electrons between the atoms, as in an electride, count as an atom's unless the density has a maximum there."], "caution": "The crystal's structure or ground state is in some doubt; see the notes after the results.", "structure": {"cell": {"a": 8.32, "b": 8.723, "c": 14.378}, "sites": [["La", "8f", 0.25, 0.25, 0.25], ["La", "8h", 0, 0.2482, 0], ["Rh", "8i", 0, 0, 0.1666], ["Si", "8i", 0, 0, 0.3335], ["Si", "16n", 0.2494, 0, 0.4165]], "relaxed_in": "r²SCAN", "starting_structure": "a calculated one from the Alexandria database"}, "values": {"mean_charges_e": {"La": 1.54, "Rh": -1.25, "Si": -0.61}, "charges_of_unlike_sites_e": {"La1": 1.57, "La2": 1.5}, "mean_basin_volumes_Å3": {"La": 21.9, "Rh": 23.8, "Si": 21.0}}, "ground_state": {"method": "r²SCAN", "program": "our DFT code", "energy_above_hull_meV_per_atom": 7, "magnetic_order": "none"}, "notes_on_the_results": {"notes": ["The remaining notes are on the crystal's structure and ground state.", "The crystal lies 7 meV per atom above another structure of this formula, one from the Materials Project in space group P6/mmm."]}, "run_times": {"this_property": ["Our DFT code, r²SCAN single point with Bader charges (12 atoms, 360 k-points): 18 s on 16 vCPUs (AMD EPYC)."]}}